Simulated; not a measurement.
{"formula": "C2H5KN3O3PS2", "space_group": "P-1", "property": "spin–orbit splittings at the band edges", "method": {"name": "r²SCAN with spin–orbit coupling", "program": "dft", "known_error": "In our tests on 11 semiconductors with no atom heavier than tellurium, r²SCAN's split-off energies were typically 5% under the measured ones (in Carrier and Wei, arXiv:cond-mat/0403409), while its gaps are usually too narrow, and its spin splittings have had only one test against measurement (Sakano et al., arXiv:1205.3005)."}, "notes": ["The bands, and so the gap, were made self-consistent with spin–orbit coupling, with no atom moved.", "The crystal has an inversion, which with time reversal keeps every level twofold, so no band's spins are split.", "Coordinates of k are in the reciprocal axes of the conventional cell.", "The remaining notes are on the crystal's structure and ground state.", "The gap in r²SCAN+rVV10 is typically 20 to 30% too narrow, by our tests."], "values": {"r²SCAN_gap_without_the_coupling_eV": 3.87, "r²SCAN_gap_with_the_coupling_eV": 3.87, "valence_top_at": "zone-boundary point k = (0, 0, 0.5)", "conduction_bottom_at": "near k = (0.42, 0, 0.5)", "valence_spin_splitting_meV": 0, "valence_spin_splitting_coefficient_α_eV_Å": 0, "conduction_spin_splitting_meV": 0, "conduction_spin_splitting_coefficient_α_eV_Å": 0}, "structure": {"cell": {"a": 6.591, "b": 6.744, "c": 10.273, "alpha": 89.79, "beta": 75.93, "gamma": 81.79}, "sites": [["K", "2i", 0.1599, 0.3774, 0.2155], ["C", "2i", 0.2089, 0.9686, 0.6238], ["C", "2i", 0.3056, 0.2896, 0.53], ["P", "2i", 0.4112, 0.1792, 0.761], ["O", "2i", 0.114, 0.8267, 0.6131], ["O", "2i", 0.2965, 0.4063, 0.4378], ["O", "2i", 0.4178, 0.6853, 0.8929], ["N", "2i", 0.1831, 0.1377, 0.5499], ["N", "2i", 0.3446, 0.9666, 0.7042], ["N", "2i", 0.4332, 0.3008, 0.614], ["H", "2i", 0.078, 0.1402, 0.4902], ["H", "2i", 0.3385, 0.5715, 0.9058], ["H", "2i", 0.3536, 0.8457, 0.7658], ["H", "2i", 0.3883, 0.7512, 0.9817], ["H", "2i", 0.4664, 0.5924, 0.4065], ["S", "2i", 0.1665, 0.3106, 0.9014], ["S", "2i", 0.3103, 0.8688, 0.1988]], "relaxed_in": "r²SCAN+rVV10", "starting_structure": "a calculated one from the Materials Project"}, "ground_state": {"method": "r²SCAN+rVV10", "program": "dft", "energy_above_hull_meV_per_atom": 96, "magnetic_order": "none"}, "notes_on_the_results": {"notes": ["Without the coupling, neither edge is a threefold level that lies clear of the other bands, so no split-off energy is given."]}, "run_times": {"this_property": ["r²SCAN single point, 2 runs (34 atoms): 11 s (24 k-points) and 17 s (90 k-points) on 16 vCPUs (AMD EPYC).", "r²SCAN single point with band energies, 2 runs (34 atoms, 24 k-points): 11 s (bands at 44 k-points) and 28 s (bands at 109 k-points) on 16 vCPUs (AMD EPYC).", "r²SCAN+SOC single point with band energies (34 atoms, 24 k-points, with a search for the band edges over many further k-points): 28 s on 16 vCPUs (AMD EPYC).", "Together these used 25 vCPU-minutes."]}}